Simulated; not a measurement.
{"what": "Modifying a surface, as before an etch: O replaced by 2 Br, on bare rutile SnO₂(110)", "coverage": "9 exchanges in the cell, which is 7.0 per nm², or 3/2 for each (1×1) cell of the unreconstructed face", "series": "The coverage changes, through 1, 2, 3, 4, 6 and 9 in the cell.", "method": "Plane-wave PAW DFT in our DFT code, with a smooth cutoff centred on 570 eV, a Γ-centred 2×2 mesh, a dipole correction, and Gaussian smearing of 0.02 eV, extrapolated to zero. Slabs and gases were relaxed in r²SCAN+rVV10. RPBE, rev-vdW-DF2 and HSE06 are single points on the r²SCAN+rVV10 structures and lattice, and of those only rev-vdW-DF2 has dispersion. The cell keeps the untreated lattice, so a modified layer can be strained. Energies have no zero-point, thermal or spin–orbit terms, and none is a barrier. Each slab's energy had a search for lower electronic states, spin-polarised ones included (a lighter one in HSE06). Each gas is the lowest of a few shapes, in each functional's own lowest spin, which needn't be the measured ground state.", "starting_surface": "Sn₄₈O₉₆, over 128.8 Å². The slab was cut from the bulk crystal, with 4 trilayers, of which the lowest 2 are held. Its back is bare and relaxed. Binding on this face changes with the number of layers. On the bare slab, split water is bound about 0.1 eV (6%) more weakly than with five or six.", "search": "Basin hopping with short anneals, on the learned potentials PET-MAD-XS and PET-MAD-S (1.6), which have no spin, tried 26,992 structures, with the added atoms on the surface, in its bonds and beneath it. From the lowest, 200 more were tried on another learned potential. In at least one round the lowest there didn't count, as part of its layer had come off or stood too high. The lowest structures with other added elements were also tried here, first on a learned potential. The surface's own atoms could move, but none was added or lost beyond the exchange, which fixes only the net composition. A structure didn't count if a molecule had come off, if two like added atoms had bonded, if one lay among the held atoms, or if it stood over 6 Å above the starting top. DFT calculated 20 of them and relaxed 8, with PET-MAD-S choosing the optimiser's steps. The lowest in this cell needn't be the real surface's form, nor one that it can reach.", "known_errors": "This surface's values haven't been checked against measurements. On elemental metals, r²SCAN+rVV10 overbound 14 measured adatoms by a mean 12% of their bonds (0.41 eV), and RPBE erred by 5%. Against nine measured enthalpies of reactions among main-group gases, the bare electronic energies were off by a mean 2% (0.16 eV) in r²SCAN+rVV10, 8% in RPBE, 5% in rev-vdW-DF2 and 2% in HSE06. Against four of tungsten's fluorides, which also lack spin–orbit coupling, r²SCAN+rVV10 overbound by a mean 7% (0.9 eV). Removal energies haven't been checked against measurements, and aren't etch rates. They can jump by several eV between coverages, with how well the hole heals. Of about 1,600 whose remaining atoms another calculation also reached, a fifth were over 10% lower with the rest in its lowest known form. RPBE's removal energies can be far below the others'. In one test each on Si, TiN and HfO₂, relaxing the slabs in RPBE at its own volume raised them by 1, 5 and 19% (up to 0.65 eV), which closed under a fifth of that difference. A second search, twice as hard and from another seed, ended over 0.05 eV a cell above or below the first in 3 of 78 plain overlayers, and in 33 of 76 rebuilt layers. Those 33 differed by a median 3% of the mean reaction energy (0.04 eV), and four by over 10%. On the same structures and one k-point, VASP differed from our DFT code by a mean 0.7% in both 173 reaction energies (0.01 eV) and 100 removal energies (0.03 eV). Lower structures can still have been missed. A rebuilt layer's shift of levels depends on the structure that its search ended in, which all the methods share. In 76 such layers a second search moved it by a mean 22% (0.24 eV) in r²SCAN+rVV10, and by up to 2 eV, with a change of sign. It moved 78 plain overlayers' shifts by a mean 4%, and seven of those by 0.05 to 0.5 eV.", "lowest_structure_in_r²SCAN+rVV10": "Back bonds broken in the cell, besides those of the atoms that were exchanged: 20. Added atoms that lie beneath a neighbour: 2. Atoms other than H, N, O, S and halogens that lie over 1.2 Å from the starting places that they best match: 11 Sn (up to 6.4 Å; 5 lifted by over 1.5 Å, and at most 5.1). With so many moved, another matching of the atoms could give far fewer broken and new bonds. New bonds among the surface's own atoms: 10 Sn–O.", "reaction_energies_eV (negative is downhill)": [{"reaction": "O(surface) + 2 HBr(g) → 2 Br(surface) + H₂O(g)", "mean_from_the_starting_surface": {"r²SCAN+rVV10": -0.72, "RPBE": -0.71, "rev-vdW-DF2": -0.81, "HSE06": -0.72}, "methods_on_its_sign": "they agree", "mean_from_6_to_9_in_the_cell": {"r²SCAN+rVV10": 1.03, "RPBE": -1.25, "rev-vdW-DF2": 0.32, "HSE06": 0.14}}, {"reaction": "O(surface) + Br₂(g) → 2 Br(surface) + 1/2 O₂(g)", "mean_from_the_starting_surface": {"r²SCAN+rVV10": 0.72, "RPBE": 0.7, "rev-vdW-DF2": 0.73, "HSE06": 0.8}, "methods_on_its_sign": "they agree"}], "taking_off_an_atom": {"about": "The energy to take one atom of the surface into the gas, alone or with ligands from within 5 Å. PET-MAD-S ranked up to 12 unlike atoms that have enough within that reach, mostly with only their own and the nearest others, and DFT relaxed what the easiest of those left behind. That had no further search, so each value is an upper bound on its reaction's energy in this cell. A lone atom was taken from a modified site. Bonds and moves are net changes, since a like atom can drop into the hole. Only these products were tried.", "from_this_surface": [{"leaves_as": "SnBr₄(g)", "its_unpaired_electrons_in_r²SCAN+rVV10": 0, "energy_eV": {"r²SCAN+rVV10": 1.35, "RPBE": 0.33, "rev-vdW-DF2": 1.19, "HSE06": 0.79}, "methods_on_the_sign": "they agree", "bonds_cut": {"Sn–O": 1, "Sn–Br": 1}, "net_bonds_gained_by_the_rest": {"Sn–O": 3}, "its_ligands": "It had 3 of its 4 ligands, and took 1 from other atoms.", "atoms_tried": 3, "largest_move_of_the_rest_Å": 4.58}]}, "the_modified_layer": {"about": "All in r²SCAN+rVV10, as means over each group. For the surface's own atoms, two numbers are the values before and after the modification. Bonds are judged by distance. A back bond joins two of the starting surface's atoms, other than H and terminal groups, and counts as broken once it's 25% longer or another atom has gone into it. ICOHP (more negative for a stronger covalent bond, and not a bond energy) and the bond order ICOBI come from our DFT code's own, still provisional projection, and compare only between bonds of the same elements. Bader's charges are left out where their basins are in doubt. Löwdin's depend on the projection, and show only trends.", "added_atoms": [{"atoms": "13 Br, bonded to 1 Sn", "height_over_those_Å": 0.86, "Bader_charge_e": -0.45, "Löwdin_charge_e": -0.21, "Br–Sn": {"length_Å": 2.461, "range_Å": [2.44, 2.54], "ICOHP_eV": -5.42, "ICOBI": 0.86}}, {"atoms": "3 Br, bonded to 2 Sn", "height_over_those_Å": 1.48, "Bader_charge_e": -0.46, "Löwdin_charge_e": -0.13, "Br–Sn": {"length_Å": 2.706, "range_Å": [2.64, 2.74], "ICOHP_eV": -3.1, "ICOBI": 0.48}}, {"atoms": "2 Br, bonded to 2 Sn, with at least one of those over 0.6 Å above it", "height_over_those_Å": 0.36, "Bader_charge_e": -0.46, "Löwdin_charge_e": -0.11, "Br–Sn": {"length_Å": 2.695, "range_Å": [2.59, 2.76], "ICOHP_eV": -3.27, "ICOBI": 0.49}}], "lowest_and_highest_added_atom_over_the_starting_top_Å": [-2.03, 5.36], "mean_distance_to_the_nearest_like_added_atom_Å": {"Br": 3.71}, "the_surface's_atoms": [{"atoms": "7 Sn, bonded to 1 Br of the added atoms", "rise_Å": -0.06, "Bader_charge_e": [2.56, 2.43], "change_of_Löwdin_charge_e": -0.14, "back_bonds_an_atom": {"before": 5.6, "kept": 3.1, "broken": 1.3, "lost_in_the_exchange": 1.1, "new": {"O": 1.0}}, "kept_back_bonds": {"to": "O", "length_Å": [2.063, 2.03], "ICOHP_eV": [-4.67, -5.07], "ICOBI": [0.504, 0.566]}}, {"atoms": "1 Sn, bonded to 2 Br of the added atoms", "rise_Å": 0.21, "Bader_charge_e": [2.57, 2.34], "change_of_Löwdin_charge_e": -0.24, "back_bonds_an_atom": {"before": 6.0, "kept": 3.0, "lost_in_the_exchange": 3.0, "new": {"O": 1.0}}, "kept_back_bonds": {"to": "O", "length_Å": [2.128, 2.07], "ICOHP_eV": [-3.92, -4.52], "ICOBI": [0.4, 0.513]}}, {"atoms": "1 lifted Sn, bonded to 2 Br of the added atoms", "rise_Å": 2.27, "Bader_charge_e": [2.53, 2.21], "change_of_Löwdin_charge_e": -0.34, "back_bonds_an_atom": {"before": 5.0, "kept": 2.0, "broken": 2.0, "lost_in_the_exchange": 1.0, "new": {"O": 1.0}}, "kept_back_bonds": {"to": "O", "length_Å": [2.047, 2.092], "ICOHP_eV": [-4.91, -4.11], "ICOBI": [0.568, 0.48]}}, {"atoms": "4 lifted Sn, bonded to 3 Br of the added atoms", "rise_Å": 4.25, "Bader_charge_e": [2.56, 2.0], "change_of_Löwdin_charge_e": -0.52, "back_bonds_an_atom": {"before": 5.8, "kept": 1.5, "broken": 2.0, "lost_in_the_exchange": 2.2}, "kept_back_bonds": {"to": "O", "length_Å": [2.08, 2.024], "ICOHP_eV": [-4.45, -5.05], "ICOBI": [0.481, 0.607]}}], "broken_back_bonds_in_the_cell": 20}, "levels_eV": {"about": "The edges are the highest filled and lowest empty levels on the mesh, from the vacuum over the top face. The whole slab's are often states of its untreated back, so the upper half's take only levels with a third or more of their weight above about the starting slab's middle, and can jump by 1 eV or more as a level crosses that share. They are a thin slab's, which may be surface states, and aren't the bulk's ionisation energy or electron affinity.", "edges": {"r²SCAN+rVV10": {"before": {"whole_slab": [-7.85, -6.41], "upper_half": [-7.85, -6.41]}, "after": {"whole_slab": [-7.29, -6.27], "upper_half": [-7.29, -5.65]}}, "HSE06": {"before": {"whole_slab": [-8.66, -6.23], "upper_half": [-8.66, -6.23]}, "after": {"whole_slab": [-7.78, -6.08], "upper_half": [-7.78, -5.42]}}}, "rise_of_the_vacuum_level_over_the_held_atoms'_potential": {"r²SCAN+rVV10": -0.06, "RPBE": -0.02, "rev-vdW-DF2": -0.17, "HSE06": -0.07}}, "other_structures": {"others_that_r²SCAN+rVV10_relaxed_to_within_0.01_to_0.2_eV_a_cell": 1}, "structure": {"about": "Relaxed in r²SCAN+rVV10, in Cartesian Å, and without its 79 deepest atoms.", "cell": [[11.709, 0.0, 0.0], [4.018, 10.997, 0.0], [0.0, 0.0, 32.0]], "added": ["Br 6.89 6.88 20.25", "Br 9.33 3.29 19.85", "Br 11.24 6.75 19.64", "Br 12.44 10.49 19.38", "Br 5.55 2.42 19.30", "Br 3.03 7.02 19.23", "Br 5.03 10.45 19.16", "Br 1.59 3.26 19.10", "Br 8.70 9.54 18.64", "Br 10.41 1.24 16.61", "Br 7.64 4.04 16.49", "Br 3.87 4.64 16.09", "Br 14.50 8.49 15.63", "Br 10.61 8.18 15.54", "Br 3.01 0.83 15.49", "Br 12.31 3.28 14.14", "Br 5.47 3.57 12.97", "Br 11.48 0.14 12.86"], "others": ["Sn 5.24 8.03 18.85", "Sn 11.19 4.47 18.76", "Sn 6.35 0.31 18.34", "O 5.82 7.69 17.02", "O 10.90 4.70 16.86", "O 6.69 0.68 16.47", "Sn 4.89 6.79 15.58", "Sn 10.13 3.46 15.54", "Sn 10.82 10.54 14.89", "O 6.73 6.33 14.64", "O 9.79 5.12 14.25", "O 12.59 10.90 14.14", "O 8.70 2.81 13.98", "Sn 7.77 4.67 13.93", "O 13.17 6.24 13.78", "O 7.24 9.16 13.73", "O 4.63 7.34 13.60", "O 5.68 0.23 13.49", "Sn 3.75 0.01 13.20", "Sn 11.45 5.62 13.10", "Sn 14.36 7.58 13.05", "Sn 6.62 7.52 12.99", "Sn 8.96 1.21 12.77", "O 7.68 5.86 12.26", "O 2.81 1.46 12.24", "O 10.56 7.11 12.23", "O 13.33 8.98 12.20", "O 12.25 4.69 11.40", "O 7.43 0.98 11.39", "O 9.70 2.57 11.36", "O 3.25 6.53 11.35", "O 8.45 10.15 11.34", "O 5.97 8.21 11.25", "Sn 2.67 1.76 10.30", "O 3.19 3.80 10.30", "Sn 10.50 7.30 10.26", "O 11.06 9.31 10.24", "Sn 13.13 9.12 10.23", "Sn 5.25 3.67 10.22", "O 12.30 1.98 10.22", "Sn 7.85 5.54 10.21", "Sn 11.70 0.01 10.20", "Sn 9.92 10.98 10.19", "O 5.77 5.64 10.18", "O 9.86 5.27 10.16", "O 4.78 1.70 10.16", "O 7.30 3.56 10.16", "O 9.65 0.13 10.14", "O 8.44 7.50 10.12", "Sn 11.09 3.62 10.09", "O 3.51 9.03 10.08", "Sn 13.69 5.47 10.07", "O 6.03 10.80 10.06", "O 12.54 7.15 10.02", "Sn 4.60 7.32 9.96", "Sn 7.28 9.19 9.93"]}, "run_times": ["r²SCAN+rVV10 relaxation of the starting surface in our DFT code, with other functionals' single points (144 atoms): 1,096 s on 16 vCPUs (AMD EPYC).", "r²SCAN+rVV10 relaxations of a gas in our DFT code, with other functionals' single points, 5 runs (2 to 5 atoms): 137 to 800 s each on 8 vCPUs (AMD EPYC).", "relaxations with the treatment undone, on the learned potential PET-MAD-S (1.6): 201 s on 16 vCPUs (AMD EPYC).", "HSE06 single points in our DFT code, from r²SCAN+rVV10's states (144 atoms): 2,772 s on 32 vCPUs (AMD EPYC 9755).", "basin hopping on the learned potentials PET-MAD-XS and PET-MAD-S (1.6) (153 atoms): 5,486 s on 16 vCPUs (AMD EPYC).", "basin hopping on the learned potentials PET-MAD-XS and PET-MAD-S (1.6) (153 atoms): 7,687 s on 32 vCPUs (Intel Xeon).", "random changes to structures, with no calculation: 15 s on 4 vCPUs (Intel Xeon).", "relaxations with a learned potential, and not DFT, 2 runs (153 atoms): 3 to 37 s each on one shared H100.", "r²SCAN+rVV10 relaxations of a coverage's candidates in our DFT code, with other functionals' single points (153 atoms): 6,368 s on 16 vCPUs (Intel Xeon).", "r²SCAN+rVV10 relaxations of the surfaces that products leave behind, in our DFT code, with other functionals' single points (148 atoms): 3,617 s on 16 vCPUs (Intel Xeon).", "HSE06 single points in our DFT code, from r²SCAN+rVV10's states (153 atoms): 95 s on one H100."]}